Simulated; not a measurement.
{"material": "amorphous Si₄₅C₂₃H₂₁N₁₁ at 2.408 g/cm³", "nominal_atomic_percent": {"C": 23.0, "H": 21.0, "N": 11.0, "Si": 45.0}, "how_its_cells_were_made": "Learned potentials (NEPs) cooled 6 melts of about 119 atoms (starting temperature 3300 to 4000 K) at 8.7 to 120 K/ps, at the stated density. Of several coolings of each, the amorphous one of lowest energy was annealed by the learned potential PET-MAD. The amorphous ones were 6 from the NEP fitted to PBEsol. VASP, in r²SCAN+rVV10 without spin, then relaxed each glass's atoms at 0 K. Springs hindered gas molecules from forming while it was hot. The density is an input. So fast a quench leaves far more dangling bonds than a real film has, and the composition may really crystallise or unmix.", "cells": 6, "density": {"method": "It's an input.", "g_per_cm3": 2.41}, "pressure": {"method": "The static pressure at that density, in r²SCAN+rVV10 by our DFT code.", "known_error": "It was within 1.5 GPa of VASP's in 19 films. It depends on the quench, and isn't a prediction of a deposited film's stress.", "gpa": -2.4}, "thermal_conductivity": {"method": "Calculated by the harmonic theory of Allen and Feldman, in r²SCAN+rVV10 without spin, by our plane-wave PAW DFT code. That relaxed each cell's atoms again at its volume, to 0.003 eV/Å, and found its force constants by perturbation theory, at 500 eV and the k-point (¼, ¼, ¼). They were interpolated to 4×4×4 wavevectors, with the long-ranged forces of the Born charges. Those forces are left out in cell 1, where the filled and empty levels at that k-point, which may be a defect's, lie within 0.5 eV, and the levels there are smeared by 0.05 eV. A mode's diffusivity sums its couplings to the others by the heat flux, and we gave that sum's delta function a Gaussian's standard deviation of 1.6 meV, which is four spacings of the lower half of the modes. The modes have Bose–Einstein statistics, and the structure is frozen at every temperature. Anharmonicity, the long free paths of sound waves, any electrons' heat and a film's interfaces are left out.", "known_error": "It failed its check, and can read far too low. For 17 films of silicon nitride, silicon and carbon at room temperature, it gave a median 0.7 of the measured value, and 0.4 to 1.0 for eight in ten. It told them apart no better than one constant does. Hydrogenated silicon came out at a third of the measured value, and a bulk diamond-like carbon at under a tenth. Three carbon films read 0.8 to 1.5 at room temperature, and 0.4 to 0.9 at 100 K.", "numerical_tests": "In tests on ten networks' cells, more k-points moved the value at 300 K by 1% or less, and the Born charges' forces by up to 3%. Twice the atoms raised silicon's by 11%. VASP's force constants, with our own sum, agreed within about 1% in one cell.", "cautions": ["Some of these results are doubtful; see the notes after them."], "at_300_k_w_per_m_k": 0.898, "its_standard_error_over_the_cells": 0.01, "by_cell_at_300_k_w_per_m_k": {"1": 0.859, "2": 0.882, "3": 0.912, "4": 0.92, "5": 0.897, "6": 0.915}, "thermal_diffusivity_at_300_k_mm2_per_s": 0.468, "by_temperature_w_per_m_k": {"100 K": 0.38, "150 K": 0.579, "200 K": 0.721, "250 K": 0.823, "300 K": 0.898, "400 K": 0.994, "500 K": 1.05, "600 K": 1.08}, "notes_on_the_results": {"cautions": ["In every cell, halving or doubling the Gaussian changes the value at 100 K by 10 to 18%."]}}, "minimum_thermal_conductivity": {"method": "Cahill and Pohl's formula, for comparison, with the speeds of sound from Voigt's averages of VASP's r²SCAN+rVV10 elastic constants. For those a learned potential proposed how the ions follow a strain.", "known_error": "For 17 films, the value at 300 K was a median 0.75 of the measured one, and 0.55 to 1.5 for eight in ten. It told them apart no better than one constant does.", "longitudinal_and_transverse_speeds_km_per_s": [8.72, 5.32], "at_300_k_w_per_m_k": 1.5, "at_high_temperature_w_per_m_k": 2.1}, "thermodynamics": {"method": "Our harmonic sums over the same r²SCAN+rVV10 modes of our DFT code, at constant volume.", "known_error": "They weren't checked against measurements. They leave out anharmonicity, expansion, the glass transition and the configurational entropy.", "heat_capacity_j_per_g_k": {"100 K": 0.196, "150 K": 0.369, "200 K": 0.533, "250 K": 0.676, "300 K": 0.796, "400 K": 0.972, "500 K": 1.09, "600 K": 1.16}, "vibrational_entropy_at_300_k_j_per_k_and_mole_of_atoms": 10.3, "zero_point_energy_mev_per_atom": 124.0}, "vibrations": {"method": "Our sums over the same harmonic r²SCAN+rVV10 modes and Allen–Feldman diffusivities of our DFT code, with the cells pooled. A participation ratio is 1 where all atoms share a mode's energy equally.", "known_error": "They weren't checked against measurements. In four cells of various glasses, VASP's wavenumbers agreed within about 5 cm⁻¹ (root mean square). So small a cell describes the lowest band poorly, and overstates a localised mode's participation ratio.", "columns": ["per cent of the modes", "their mean diffusivity in mm²/s", "per cent of the conductivity at 300 K", "their mean participation ratio at Γ", "per cent of the infrared intensity at Γ, by the Born charges of cells 2, 3, 4, 5 and 6"], "by_wavenumber_per_cm": {"0 to 200": [8.2, 1.074, 33.3, 0.29, 0.4], "200 to 400": [24.9, 0.552, 45.3, 0.37, 2.4], "400 to 600": [18.9, 0.283, 13.7, 0.31, 7.1], "600 to 800": [21.4, 0.146, 5.0, 0.21, 50.9], "800 to 1000": [17.0, 0.143, 2.6, 0.16, 27.7], "1000 to 1200": [2.5, 0.031, 0.1, 0.03, 4.1], "1400 to 1600": [0.1, 0.016, 0.0, 0.01, 0.7], "1600 to 1800": [0.1, 0.003, 0.0, 0.01, 0.3], "1800 to 2000": [0.1, 0.004, 0.0, 0.01, 0.3], "2000 to 2200": [2.9, 0.004, 0.0, 0.01, 4.0], "2200 to 2400": [3.4, 0.003, 0.0, 0.01, 1.9], "2400 to 2600": [0.1, 0.0, 0.0, 0.01, 0.0], "2800 to 3000": [0.2, 0.0, 0.0, 0.01, 0.0], "3000 to 3200": [0.1, 0.0, 0.0, 0.01, 0.2]}}, "dielectric_response": {"method": "Perturbation theory in r²SCAN+rVV10 by our DFT code, on a shifted 2×2×2 mesh, with the ions' part from the harmonic modes at Γ. One soft mode can dominate that part in a cell, so these are medians over cells 2, 3, 4, 5 and 6.", "known_error": "These weren't checked against measurements, and defect levels in a quenched cell's gap can inflate them. In 16 cells the electronic constant was a median 7% above that of a method in VASP, and the static one 11%.", "electronic_dielectric_constant": 6.63, "static_dielectric_constant": 9.82, "mean_born_charges_e": {"C": -2.51, "H": -0.52, "N": -2.85, "Si": 2.25}}, "run_times": ["r²SCAN+rVV10 relaxation, perturbation theory and Allen–Feldman sums in our DFT code (118 atoms): 662 s on 16 vCPUs (AMD EPYC).", "r²SCAN+rVV10 relaxation, perturbation theory with a field and Allen–Feldman sums in our DFT code, 5 runs (118 to 120 atoms): 728 to 936 s each on 16 vCPUs (AMD EPYC)."]}